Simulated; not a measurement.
{"formula": "La4GeBiN", "space_group": "Cmcm", "property": "magnetic moments under pressure", "method": {"name": "r²SCAN+rVV10, from cells of slightly less and more volume with the shape and atoms relaxed, at 0 K", "program": "dft", "known_error": "In our tests of r²SCAN on three strongly magnetic metals, the net moment's fall with pressure was within 12% of the measured one in two of them, but three times too small in YFe₂, and in 29 crystals whose d ln m/d ln V was 1 or more, another meta-GGA found no magnetic order in half, and typically differed by a factor of two in the rest."}, "notes": ["The values leave out spin–orbit coupling.", "The remaining notes are on the crystal's structure and ground state.", "r²SCAN+rVV10 can give a metal moments that are too large, or that the real one lacks, and can choose the wrong order."], "structure": {"cell": {"a": 6.813, "b": 17.512, "c": 6.806}, "sites": [["La", "4c", 0, 0.065, 0.25], ["La", "4c", 0, 0.416, 0.25], ["La", "8d", 0.25, 0.25, 0], ["Ge", "4c", 0, 0.8857, 0.25], ["Bi", "4c", 0, 0.6082, 0.25], ["N", "4c", 0, 0.2798, 0.25]], "relaxed_in": "r²SCAN+rVV10", "starting_structure": "a calculated one from the Alexandria database"}, "values": {"log_moment_slope_with_log_volume": 1.15, "hydrostatic_bulk_modulus_GPa": 63.5}, "ground_state": {"method": "r²SCAN+rVV10", "program": "dft", "energy_above_hull_meV_per_atom": 81, "magnetic_order": "ferromagnetic"}, "notes_on_the_results": {"notes": ["With 2% less and more volume (steps of 0.02 in ln V), and the shape and atoms relaxed, in the same magnetic order, the pressure changes by +1.33 and −1.22 GPa, which is a bulk modulus of 63.5 GPa. Each 1% of volume changes a by 0.33%, b by 0.33% and c by 0.34%.", "The integral of the spin density's size, which is 0.21 μB per atom, changes by −2.41% when squeezed and by +2.18% when stretched, so d ln m/d ln V is 1.15. The net moment changes by −0.028 and +0.024 μB per formula unit."]}, "run_times": {"this_property": ["r²SCAN+rVV10 relaxation in a fixed cell, 8 runs (14 atoms, 200 k-points, spin-polarised): from 39 s (3 steps) to 3.1 min (5 steps) on 16 vCPUs, summing to 16 min."]}}